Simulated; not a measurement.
{"formula": "MgAl2Si2", "space_group": "P-3m1", "property": "electron–phonon coupling and superconductivity", "method": {"name": "Harmonic phonons and their coupling to the electrons by linear response in r²SCAN, without spin–orbit coupling, and then the isotropic Eliashberg equations, with an assumed μ* of 0.13, the conventional value (arXiv:cond-mat/9604124), which we take at the phonons' root mean square energy", "program": "dft", "known_error": "In our tests on 39 superconductors it gave 0.3 to 5.5 times the measured transition temperature, and typically 1.3 times, on 20 its λ was typically 1.5 times the value inferred from experiment, and a few metals that hardly superconduct, or don't, got transitions of up to 12 K."}, "notes": ["The mesh of phonons stands for a supercell 12 Å wide. The electrons' smearing of 0.4 eV, with which the phonons were calculated, can hide a weak charge-density wave. For the sums over the Fermi surface, the phonons and their coupling were interpolated onto a much denser mesh.", "With an eighth of the points on the mesh for the Fermi surface, λ comes out within 1%. The full mesh's density of states is within 3% of the converged one. The phonons' own mesh wasn't refined. At q = (0.5, 0, 0) and q = (0.5, 0, 0.5) in the reciprocal axes of the cell that is given, where a distortion would double the primitive cell, the phonons are merely interpolated, so an instability there could be missed.", "A transition temperature of zero means that none was found down to 0.1 K."], "values": {"electron_phonon_coupling_lambda": 0.26, "lambda_by_the_element_that_moves": {"Mg": 0.06, "Al": 0.1, "Si": 0.1}, "three_lowest_branches_share_of_lambda_percent": 46, "most_strongly_coupled_share_of_the_zone_that_gives_half_of_lambda_percent": 9, "superconducting_temperature_K": 0.0, "superconducting_temperature_at_other_mu_star_K": {"0.10": 0, "0.16": 0}, "superconducting_temperature_anisotropic_K": 0.0, "sommerfeld_coefficient_with_phonon_enhancement_mJ_per_K2_per_mol_of_formula_units": 2.0, "states_of_both_spins_at_fermi_level_per_eV_per_atom": 0.13, "plasma_energy_eV": 1.9, "root_mean_square_fermi_speed_1e6_m_per_s": 0.44, "coupling_weighted_logarithmic_mean_phonon_energy_meV": 18, "coupling_weighted_root_mean_square_phonon_energy_meV": 26, "lambda_times_mean_square_phonon_energy_meV2": 180, "phonon_energy_below_which_half_of_lambda_lies_meV": 18, "highest_phonon_energy_meV": 51}, "structure": {"cell": {"a": 4.065, "c": 6.668}, "sites": [["Mg", "1a", 0, 0, 0], ["Al", "2d", "1/3", "2/3", 0.3661], ["Si", "2d", "1/3", "2/3", 0.7543]], "relaxed_in": "r²SCAN", "starting_structure": "a calculated one from the Materials Project"}, "ground_state": {"method": "r²SCAN", "program": "dft", "energy_above_hull_meV_per_atom": 38, "magnetic_order": "none"}, "run_times": {"this_property": ["r²SCAN single point, 2 runs (5 atoms): 5 s (144 k-points) and 8 s (1,125 k-points) on 4 vCPUs (AMD EPYC).", "r²SCAN relaxation (5 atoms, 450 k-points, 2 steps): 7 s on 4 vCPUs (AMD EPYC).", "r²SCAN DFPT electron–phonon coupling with its ground state, Boltzmann resistivity and Eliashberg equations (5 atoms, 486 k-points, 18-point q-mesh, 9,216-point fine k- and q-mesh): 9.6 min on 16 vCPUs (AMD EPYC).", "Together these used 2.6 vCPU-hours."]}}